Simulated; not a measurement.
{"formula": "Y2CoAu", "space_group": "P4/mmm", "property": "orbital make-up of the electronic states", "method": {"name": "r²SCAN, with Löwdin's projections of the states", "program": "our DFT code", "known_error": "In our tests on 61 crystals, our DFT code and VASP agreed within 0.05 eV on a centre and 1 point on a share nine times in ten, but another choice of orbitals often changes a share by 10 to 60% of itself, and typically moves a centre by 0.1 eV, or by 0.3 for an early metal's d and 0.7 for a metal's p."}, "notes": ["Our DFT code projects the states on free atoms' orbitals, made orthogonal by Löwdin's method, and our own script averages over energy, so counts and shares are approximate.", "A shell's centre is the mean energy of the middle 80% of its filled states, over all its element's atoms, and its marks are the means around their 10% and 90% points. Its count includes its share of the bonds, so a formally empty shell has one too.", "Energies are from the Fermi level, and states are counted down to −12 eV, or −17 for Y 4d. A shell may have gaps between its marks, so its centre is a mean and needn't be a level. Weight in a distant band can pull a mark far out, and the centre too.", "Densities of states are of both spins, and are converged to about 5%, except beside narrow peaks and in dips. Those at the Fermi level are averaged over about 0.1 eV, so beside a steep edge they take in its tail.", "The rest of the states lies in shells that aren't named, such as most elements' outer s, or in no orbital, as between the atoms. Most metals' empty p shells aren't projected on, so their neighbours' counts and shares take in part of that weight.", "The d shell of Y is wide enough to take in part of the neighbours' states, so its weight in the filled states and at the Fermi level can be too high.", "These states are calculated without spin–orbit coupling, which would split Au 5d.", "The remaining notes are on the crystal's structure and ground state.", "r²SCAN puts the magnetic metals Cr, Fe and Co too low in energy beside many of their compounds, so one that has been made can seem unstable, most of all where that element is among its competing phases.", "r²SCAN can give a metal moments that are too large, or that the real one lacks, and can choose the wrong order."], "caution": "The crystal's structure or ground state is in some doubt; see the notes after the results.", "structure": {"cell": {"a": 3.474, "c": 7.074}, "sites": [["Y", "2g", 0, 0, 0.2353], ["Co", "1c", 0.5, 0.5, 0], ["Au", "1d", 0.5, 0.5, 0.5]], "relaxed_in": "r²SCAN", "starting_structure": "a calculated one from the Alexandria database"}, "values": {"filled_shells": {"Y 4d": {"electrons_per_atom": 2.2, "centre_eV": -2.06, "lower_mark_eV": -5.1, "upper_mark_eV": -0.4}, "Co 3d": {"electrons_per_atom": 7.8, "centre_eV": -1.93, "lower_mark_eV": -3.0, "upper_mark_eV": -1.0}, "Au 5d": {"electrons_per_atom": 9.6, "centre_eV": -5.06, "lower_mark_eV": -5.6, "upper_mark_eV": -4.1}}, "states_at_the_fermi_level_per_eV_per_atom": 0.5, "mean_states_per_eV_per_atom_in_ranges_from_the_fermi_level": {"−1.5 to 0 eV": 0.96, "−0.3 to 0 eV": 0.48, "0 to 0.3 eV": 0.5, "0 to 1.5 eV": 0.68}, "shares_at_the_fermi_level_percent": {"Y 4d": 50, "Co 3d": 13, "Au 5d": 3, "the rest": 34}, "states_at_the_fermi_level_per_eV_per_atom_of_its_element": {"Y 4d": 0.5, "Co 3d": 0.27, "Au 5d": 0.06}}, "ground_state": {"method": "r²SCAN", "program": "our DFT code", "energy_above_hull_meV_per_atom": 35, "magnetic_order": "antiferromagnetic"}, "notes_on_the_results": {"notes": ["Within 1.5 eV of the Fermi level the density of states, per eV and atom and averaged over about 0.1 eV, is highest (1.82) at −1.15 eV. It stays above half of that from −1.48 to −0.88 eV. Within 1.5 eV of the Fermi level it is lowest (0.47) at −0.20 eV.", "The remaining notes are on the crystal's structure and ground state.", "Against the structure on which the magnetic orders were first compared, the lowest one's relaxation strains the crystal by up to 1.9%."]}, "run_times": {"this_property": ["Our DFT code, r²SCAN single point with density of states (8 atoms, 300 k-points, 1,805-point k-mesh for the density of states, spin-polarised): 20 s on 16 vCPUs (AMD EPYC)."]}}